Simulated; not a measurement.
{"formula": "RhSbS3", "space_group": "Pnma", "property": "point defect", "of": {"defect": "interstitial H"}, "method": {"name": "r²SCAN supercell at one k-point, searched from several starting structures in PBEsol, corrected for its size, and set against HSE06's band edges", "program": "VASP 6.6.1, with our DFT code for the band edges and the permittivity, and pydefect 0.10.1 for the correction", "known_error": "Hydrogen's levels were 0.07 eV from measured ones on average in eight semiconductors; formation energies were 0.5 eV off for Schottky and Frenkel pairs, nearly all in halides, and a like calculation of neutral oxygen vacancies was 0.8 eV off."}, "notes": ["Charges from +1 to −1 were calculated, in a supercell of 60 atoms whose images lie 9.5 Å apart. There, at one mean-value k-point, away from Γ, VASP relaxed twelve defect structures with PBEsol, and then, with r²SCAN, the best at each charge that the defect held. A relaxation stops, often at its first step in the second functional, once it is predicted to gain under 4 meV more in the first or 8 meV in the second, and that gain is counted. One that runs out of steps may have up to 50 meV left. The size correction (after Kumagai and Oba) uses a static permittivity of 17 to 46 by axis.", "H₂ is taken as no richer than at 1000 K and 1 bar, and all else is at 0 K. Steam and hydrogen's other gaseous compounds are counted only as solids at 0 K, so in a crystal that hydrogen reduces easily the true formation energy is higher.", "Only its likeliest places were calculated, so a lower one may have been missed. Only the nearest neighbours are listed, so longer bonds may be left out."], "caution": "The crystal's structure or ground state is in some doubt; see the notes after the results.", "values": {"host_band_gap_eV": 1.24, "stable_charges": [1, -1], "transition_levels": [{"charges": "+1/-1", "above_valence_band_eV": 1.08, "below_conduction_band_eV": 0.17}], "formation_energy_with_fermi_level_at_valence_band_top_eV": {"+1": 0.47, "-1": 2.62}, "formation_energy_with_fermi_level_in_mid_gap_eV": 1.09, "growth_for_these_energies": {"favours_the_defect": "most", "chemical_potentials_from_elements_at_0_K_eV": {"H": -0.71}, "in_equilibrium_with": ["H₂ gas at 1000 K and 1 bar"]}}, "structure": {"cell": {"a": 8.754, "b": 3.666, "c": 12.498}, "sites": [["Rh", "4c", 0.1637, 0.25, 0.048], ["Sb", "4c", 0.0108, 0.25, 0.6697], ["S", "4c", 0.1745, 0.25, 0.4948], ["S", "4c", 0.2989, 0.25, 0.2109], ["S", "4c", 0.4952, 0.25, 0.6014]], "relaxed_in": "r²SCAN", "starting_structure": "a calculated one from the Alexandria database"}, "ground_state": {"method": "r²SCAN", "program": "our DFT code", "energy_above_hull_meV_per_atom": 12, "magnetic_order": "none"}, "notes_on_the_results": {"notes": ["Aligned by the mean electrostatic potential, HSE06's valence-band top lies 0.34 eV below r²SCAN's, and its conduction-band bottom 0.14 eV above r²SCAN's, whose gap is 0.76 eV with the supercell's settings. These values leave out spin–orbit coupling, which hardly changes the ground state's gap. Unless it is said below, a deep level stays put while those edges move, so its depth changes by that edge's shift.", "The level (+1/−1) takes more than one electron at once (negative U), and there the charge 0 lies 0.15 eV higher by a hydrogen-like estimate.", "At a charge of +1, it has 1 S at 1.34 Å. At a charge of −1, it has 1 S at 1.69 Å and 1 Sb at 1.86 Å.", "The remaining notes are on the crystal's structure and ground state.", "Without spin–orbit coupling, a narrow gap in r²SCAN of a compound of Sb, Te, Hg or Tl can be too wide as well as too narrow."]}, "run_times": {"this_property": ["Our DFT code, r²SCAN single point (20 atoms, 30 k-points): 11 s on 4 vCPUs (Intel Xeon).", "Our DFT code, HSE06 single point with band energies (20 atoms, 48 k-points, bands at 6 k-points): 90 s on 32 vCPUs (AMD EPYC).", "Our DFT code, HSE06 single point (20 atoms, 48 k-points): 70 s on 32 vCPUs (AMD EPYC).", "Our DFT code, r²SCAN single point with band energies (20 atoms, 48 k-points, bands at 4 k-points): 37 s on 4 vCPUs (Intel Xeon).", "Our DFT code, r²SCAN DFPT Γ-point phonons, permittivity and Born charges with their ground state (20 atoms, 60 k-points, further k-points of its own for the field's response): 1.9 min on 16 vCPUs (AMD EPYC).", "pydefect, finite-size charge corrections, 12 runs: 2 s each on 4 vCPUs, summing to 24 s.", "Its runs, timed or not, include those on the perfect crystal, and any on an element, but not those behind its hull of competing phases."]}}